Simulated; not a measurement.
{"material": "LaScO₃/PbHf₀.₅Ge₀.₅O₃ on LaScO₃(001)", "family": "junctions of perovskite oxides", "design": {"substrate": "LaScO3", "face": "001", "first": "LaScO3", "second": "PbHf0.5Ge0.5O3"}, "junction": "LaScO₃/PbHf₀.₅Ge₀.₅O₃ on LaScO₃(001)", "structure": "perovskite", "substrate": "LaScO₃", "face": "(001)", "method": {"program": "dft", "version": "0.2.0 for most permittivities and relaxations of superlattices", "settings": "PAW at 520 eV. Each layer is relaxed in r²SCAN as a strained bulk crystal. Its band edges are those of a dielectric-dependent hybrid, which is PBE0 with its share of exact exchange set once to the inverse of the layer's electronic permittivity in r²SCAN. r²SCAN adds the shifts from a finer k-mesh and from spin–orbit coupling. The potentials at the atoms of an r²SCAN superlattice line up the two layers, whose middles are held while the interfaces relax, and the barriers are the mean of its two interfaces'."}, "check_against_measurements": {"summary": "The barrier for holes was compared with five measured junctions (Schafranek et al., 2011; Treske et al., 2015; Baniecki et al., 2017; Kim et al., 2019; Hoffmann et al., 2026), which are too few for a verdict. Two of the five are photoemission values that their authors think 0.3 and 0.4 eV too small, and two more junctions were left out since laboratories disagree. Its mean error was 0.58 eV in a value, more than the measured values' mean size of 0.34 eV, and 0.43 eV in a change between two junctions, which beats predicting no change (0.73 eV) only through one of the five. Two barriers calculated as 1.1 eV were measured as 0.16 and 0.30 eV, and one calculated as −0.54 eV as 0.15 eV. HSE06, which hadn't been chosen beforehand, did better on the same five, with 0.37 eV in a value and 0.16 eV in a change. The barrier for electrons did worse than predicting no change, with a mean error of 1.2 eV on six junctions, whose values were derived from valence offsets and gaps, or from tunnelling fits that their authors call underestimates (Kim et al., 2017 and 2019; Cho et al., 2021). Alloys and the gaps are unchecked.", "properties": {"barrier for holes": {"bar": "missed, with too few cases, an error in a change of 0.43 eV, against a bar of 0.35 and 0.73 for predicting no change, and an error in a value of 0.58 eV, against a bar of 0.17", "least_change_taken_as_resolved": "0.75 eV"}}, "failed": {"barrier for electrons": "an error in a change of 0.83 eV, against a bar of 0.13 and 0.27 for predicting no change"}}, "warnings": "An alloy is one small ordered cell, the interfaces are undoped, and the atoms don't vibrate. Whether a layer could be grown, or would relax its strain, separate or take another structure, is untested. Each bulk layer keeps a centre of inversion, so a ferroelectric is calculated unpolarised. The superlattice's free planes can polarise. In five junctions with a titanate, barring their moves in the plane changed the r²SCAN line-up by up to 0.05 eV. Relaxed in the DFT code's r²SCAN, eleven alloys' lattice constants lay from 0.1% below to 0.8% above the interpolated ones, so an alloy's strains can be out by that much. Two B cations in equal amounts are in rock-salt order, whose gap may be far from a random alloy's. The layers share an AO plane at one interface and a BO₂ plane at the other, and the barriers are the mean of the two. Those planes leave no charge even where the cations' valences differ, so any electron gas is left out.", "definitions": "The barrier for electrons is the second layer's conduction edge less the first's, and that for holes is the first's valence edge less the second's. Of the four methods, the last is the result, and the only one that the check against measurements speaks of. The substrate only sets the lattice in the plane. Strain is positive under tension, against a lattice that in an alloy is interpolated linearly between calculated ones.", "barriers_from_the_first_layer_into_the_second_eV": {"r²SCAN": {"electrons": -1.194, "holes": -0.412}, "HSE06": {"electrons": -1.743, "holes": -0.636}, "dielectric-dependent hybrid": {"electrons": -1.82, "holes": -0.831}, "that hybrid with spin–orbit coupling": {"electrons": -2.223, "holes": -0.807}}, "calculated_alignment": "straddling (type I)", "layers": [{"material": "LaScO₃", "is_an_ordered_model_of_an_alloy": false, "strains_along_the_cell_vectors_in_the_plane_percent": [0.0, 0.0], "principal_strains_in_the_plane_percent": [0.0, 0.0], "strain_along_the_growth_percent": -0.12, "mean_bonds_A": {"Sc–O": 2.104}, "mean_B_O_B_angles_degrees": {"in the plane": 149.3, "across the plane": 147.5}, "electronic_permittivity_r2scan": 4.64, "share_of_exact_exchange": 0.216, "orbitals_of_the_edges_r2scan": {"valence": {"O 2p": 0.96, "La 5p": 0.011, "La 5d": 0.019, "La 4f": 0.006}, "conduction": {"O 2p": 0.022, "Sc 3d": 0.63, "La 5d": 0.099, "La 4f": 0.249}}, "gap_eV": {"r²SCAN": 4.437, "HSE06": 5.776, "dielectric-dependent hybrid": 6.172, "that hybrid with spin–orbit coupling": 6.168}, "structure_before_relaxing_A": {"symbols": ["O", "O", "O", "O", "O", "O", "O", "O", "O", "O", "O", "O", "Sc", "Sc", "Sc", "Sc", "La", "La", "La", "La"], "cell": [[5.733, 0.0, 0.0], [0.0, 5.733, 0.0], [0.0, 0.0, 8.107]], "positions": [[1.289925, 1.576575, -0.202692], [4.156425, 1.289925, 0.202692], [1.576575, 4.443075, -0.202692], [4.443075, 4.156425, 0.202692], [0.286626, 0.0, 2.02675], [2.579874, 2.8665, 2.02675], [1.289925, 1.576575, 4.256192], [4.156425, 1.289925, 3.850808], [1.576575, 4.443075, 4.256192], [4.443075, 4.156425, 3.850808], [-0.286626, 0.0, 6.08025], [3.153126, 2.8665, 6.08025], [0.0, 0.0, 0.0], [2.8665, 2.8665, 0.0], [0.0, 0.0, 4.0535], [2.8665, 2.8665, 4.0535], [2.8665, 0.0, 2.02675], [0.0, 2.8665, 2.02675], [2.8665, 0.0, 6.08025], [0.0, 2.8665, 6.08025]]}, "structure_after_relaxing_A": {"symbols": ["O", "O", "O", "O", "O", "O", "O", "O", "O", "O", "O", "O", "Sc", "Sc", "Sc", "Sc", "La", "La", "La", "La"], "cell": [[5.733, 0.0, 0.0], [0.0, 5.733, 0.0], [0.0, 0.0, 8.097501]], "positions": [[1.182107, 1.69116, 7.6738], [4.048607, 1.17534, 0.423701], [1.684393, 4.55766, 7.6738], [4.550893, 4.04184, 0.423701], [0.56364, 0.175148, 2.024375], [2.30286, 3.041648, 2.024375], [1.182107, 1.69116, 4.472452], [4.048607, 1.17534, 3.625049], [1.684393, 4.55766, 4.472452], [4.550893, 4.04184, 3.625049], [5.16936, -0.175148, 6.073126], [3.43014, 2.691352, 6.073126], [0.0, 0.0, -0.0], [2.8665, 2.8665, -0.0], [0.0, 0.0, 4.048751], [2.8665, 2.8665, 4.048751], [2.921745, -0.229547, 2.024375], [-0.055245, 2.636953, 2.024375], [2.811255, 0.229547, 6.073126], [0.055245, 3.096047, 6.073126]]}}, {"material": "PbHf₀.₅Ge₀.₅O₃", "is_an_ordered_model_of_an_alloy": true, "strains_along_the_cell_vectors_in_the_plane_percent": [1.97, 1.97], "principal_strains_in_the_plane_percent": [1.97, 1.97], "strain_along_the_growth_percent": -1.81, "mean_bonds_A": {"Hf–O": 2.091, "Ge–O": 1.924}, "mean_B_O_B_angles_degrees": {"in the plane": 172.0, "across the plane": 170.0}, "electronic_permittivity_r2scan": 5.84, "share_of_exact_exchange": 0.171, "orbitals_of_the_edges_r2scan": {"valence": {"O 2p": 0.753, "Pb 6s": 0.241}, "conduction": {"O 2s": 0.164, "O 2p": 0.034, "Hf 5d": 0.024, "Pb 6p": 0.772}}, "gap_eV": {"r²SCAN": 2.831, "HSE06": 3.397, "dielectric-dependent hybrid": 3.521, "that hybrid with spin–orbit coupling": 3.138}, "structure_before_relaxing_A": {"symbols": ["O", "O", "O", "O", "O", "O", "O", "O", "O", "O", "O", "O", "Hf", "Ge", "Ge", "Hf", "Pb", "Pb", "Pb", "Pb"], "cell": [[5.733, 0.0, 0.0], [0.0, 5.733, 0.0], [0.0, 0.0, 7.858273]], "positions": [[1.289925, 1.576575, -0.19645], [4.156425, 1.289925, 0.19645], [1.576575, 4.443075, -0.19645], [4.443075, 4.156425, 0.19645], [0.286661, 0.0, 1.964568], [2.579839, 2.8665, 1.964568], [1.289925, 1.576575, 4.125586], [4.156425, 1.289925, 3.732687], [1.576575, 4.443075, 4.125586], [4.443075, 4.156425, 3.732687], [-0.286661, 0.0, 5.893704], [3.153161, 2.8665, 5.893704], [0.0, 0.0, 0.0], [2.8665, 2.8665, 0.0], [0.0, 0.0, 3.929136], [2.8665, 2.8665, 3.929136], [2.8665, 0.0, 1.964568], [0.0, 2.8665, 1.964568], [2.8665, 0.0, 5.893704], [0.0, 2.8665, 5.893704]]}, "structure_after_relaxing_A": {"symbols": ["O", "O", "O", "O", "O", "O", "O", "O", "O", "O", "O", "O", "Hf", "Ge", "Ge", "Hf", "Pb", "Pb", "Pb", "Pb"], "cell": [[5.733, 0.0, 0.0], [0.0, 5.733, 0.0], [-0.031635, 0.0, 7.807363]], "positions": [[1.459416, 1.486589, 7.666164], [4.241666, 1.486304, 0.141163], [1.459699, 4.246696, 7.6662], [4.241949, 4.246411, 0.141199], [0.161949, -0.000103, 2.04691], [2.688733, 2.866397, 1.856771], [1.359348, 1.380196, 4.044845], [4.341733, 1.379911, 3.762482], [1.359632, 4.353089, 4.044881], [4.342016, 4.352804, 3.762518], [5.539416, 0.000103, 5.760453], [3.012632, 2.866603, 5.950592], [-0.0, 0.0, -0.0], [2.8665, 2.8665, -0.0], [-0.015818, 0.0, 3.903682], [2.850682, 2.8665, 3.903682], [2.902878, 0.00027, 1.947439], [-0.052196, 2.86677, 1.956243], [2.798487, -0.00027, 5.859924], [0.020561, 2.86623, 5.85112]]}}], "superlattice": {"thicknesses_A": {"LaScO₃": 22.3, "PbHf₀.₅Ge₀.₅O₃": 25.4}, "atoms_held": [1, 3, 6, 8, 11, 14, 17, 20, 23, 26, 29, 31, 34, 36, 39, 42, 45, 48, 51, 53, 56, 59, 63, 66, 70, 73, 76, 79, 82, 85, 89, 92, 95, 98, 102, 105, 108, 111, 115, 118], "structure_before_relaxing_A": {"symbols": ["O", "O", "O", "O", "O", "O", "O", "O", "O", "O", "O", "O", "O", "O", "O", "O", "O", "O", "O", "O", "O", "O", "O", "O", "O", "O", "O", "O", "O", "O", "O", "O", "O", "Sc", "Sc", "Sc", "Sc", "Sc", "Sc", "Sc", "Sc", "Sc", "Sc", "Sc", "La", "La", "La", "La", "La", "La", "La", "La", "La", "La", "La", "O", "O", "O", "O", "O", "O", "O", "O", "O", "O", "O", "O", "O", "O", "O", "O", "O", "O", "O", "O", "O", "O", "O", "O", "O", "O", "O", "O", "O", "O", "O", "O", "O", "O", "O", "O", "O", "O", "O", "Hf", "Hf", "Hf", "Ge", "Ge", "Ge", "Ge", "Ge", "Ge", "Ge", "Hf", "Hf", "Hf", "Pb", "Pb", "Pb", "Pb", "Pb", "Pb", "Pb", "Pb", "Pb", "Pb", "Pb", "Pb", "Pb"], "cell": [[5.733, 0.0, 0.0], [0.0, 5.733, 0.0], [-0.102814, 0.0, 47.642057]], "positions": [[1.079293, 1.69116, 47.218356], [1.182107, 1.69116, 7.6738], [1.182107, 1.69116, 15.771301], [4.048607, 1.17534, 8.521202], [4.048607, 1.17534, 16.618703], [1.581579, 4.55766, 47.218356], [1.684393, 4.55766, 7.6738], [1.684393, 4.55766, 15.771301], [4.550893, 4.04184, 8.521202], [4.550893, 4.04184, 16.618703], [0.56364, 0.175148, 2.024375], [0.56364, 0.175148, 10.121876], [0.56364, 0.175148, 18.219377], [2.30286, 3.041648, 2.024375], [2.30286, 3.041648, 10.121876], [2.30286, 3.041648, 18.219377], [1.182107, 1.69116, 4.472452], [1.182107, 1.69116, 12.569953], [1.182107, 1.69116, 20.667454], [4.048607, 1.17534, 3.625049], [4.048607, 1.17534, 11.72255], [4.048607, 1.17534, 19.820051], [1.684393, 4.55766, 4.472452], [1.684393, 4.55766, 12.569953], [1.684393, 4.55766, 20.667454], [4.550893, 4.04184, 3.625049], [4.550893, 4.04184, 11.72255], [4.550893, 4.04184, 19.820051], [5.16936, 5.557852, 6.073126], [5.16936, 5.557852, 14.170627], [3.43014, 2.691352, 6.073126], [3.43014, 2.691352, 14.170627], [3.43014, 2.691352, 22.268128], [-0.0, -0.0, -0.0], [-0.0, -0.0, 8.097501], [-0.0, -0.0, 16.195002], [2.8665, 2.8665, 8.097501], [2.8665, 2.8665, 16.195002], [-0.0, -0.0, 4.048751], [-0.0, -0.0, 12.146252], [-0.0, -0.0, 20.243753], [2.8665, 2.8665, 4.048751], [2.8665, 2.8665, 12.146252], [2.8665, 2.8665, 20.243753], [2.921745, 5.503453, 2.024375], [2.921745, 5.503453, 10.121876], [2.921745, 5.503453, 18.219377], [5.677755, 2.636953, 2.024375], [5.677755, 2.636953, 10.121876], [5.677755, 2.636953, 18.219377], [2.811255, 0.229547, 6.073126], [2.811255, 0.229547, 14.170627], [0.055245, 3.096047, 6.073126], [0.055245, 3.096047, 14.170627], [0.055245, 3.096047, 22.268128], [1.483142, 1.486589, 24.078769], [1.451507, 1.486589, 31.886132], [1.419872, 1.486589, 39.693495], [4.233757, 1.486304, 24.361131], [4.202122, 1.486304, 32.168494], [4.170487, 1.486304, 39.975857], [4.241666, 1.486304, 0.141163], [1.483425, 4.246696, 24.078805], [1.45179, 4.246696, 31.886168], [1.420155, 4.246696, 39.693531], [4.23404, 4.246411, 24.361167], [4.202405, 4.246411, 32.16853], [4.17077, 4.246411, 39.975893], [4.241949, 4.246411, 0.141199], [0.15404, 5.732897, 26.266878], [0.122405, 5.732897, 34.074241], [0.09077, 5.732897, 41.881604], [2.680824, 2.866397, 26.076739], [2.649189, 2.866397, 33.884102], [2.617554, 2.866397, 41.691465], [1.351439, 1.380196, 28.264813], [1.319804, 1.380196, 36.072176], [1.288169, 1.380196, 43.879539], [4.333824, 1.379911, 27.98245], [4.302189, 1.379911, 35.789813], [4.270554, 1.379911, 43.597176], [1.351723, 4.353089, 28.264849], [1.320088, 4.353089, 36.072212], [1.288453, 4.353089, 43.879575], [4.334107, 4.352804, 27.982486], [4.302472, 4.352804, 35.789849], [4.270837, 4.352804, 43.597212], [5.563142, 0.000103, 22.173058], [5.531507, 0.000103, 29.980421], [5.499872, 0.000103, 37.787784], [5.468237, 0.000103, 45.595147], [3.004723, 2.866603, 30.17056], [2.973088, 2.866603, 37.977923], [2.941453, 2.866603, 45.785286], [-0.007909, -0.0, 24.219968], [-0.039544, -0.0, 32.027331], [-0.071179, -0.0, 39.834694], [2.858591, 2.8665, 24.219968], [2.826956, 2.8665, 32.027331], [2.795321, 2.8665, 39.834694], [2.8665, 2.8665, -0.0], [-0.023727, -0.0, 28.12365], [-0.055362, -0.0, 35.931013], [-0.086997, -0.0, 43.738376], [2.842773, 2.8665, 28.12365], [2.811138, 2.8665, 35.931013], [2.779503, 2.8665, 43.738376], [2.894969, 0.00027, 26.167407], [2.863334, 0.00027, 33.97477], [2.831699, 0.00027, 41.782133], [5.672895, 2.86677, 26.176211], [5.64126, 2.86677, 33.983574], [5.609625, 2.86677, 41.790937], [2.822213, 5.73273, 22.272529], [2.790578, 5.73273, 30.079892], [2.758943, 5.73273, 37.887255], [2.727308, 5.73273, 45.694618], [0.012652, 2.86623, 30.071088], [-0.018983, 2.86623, 37.878451], [-0.050618, 2.86623, 45.685814]]}, "structure_after_relaxing_A": {"symbols": ["O", "O", "O", "O", "O", "O", "O", "O", "O", "O", "O", "O", "O", "O", "O", "O", "O", "O", "O", "O", "O", "O", "O", "O", "O", "O", "O", "O", "O", "O", "O", "O", "O", "Sc", "Sc", "Sc", "Sc", "Sc", "Sc", "Sc", "Sc", "Sc", "Sc", "Sc", "La", "La", "La", "La", "La", "La", "La", "La", "La", "La", "La", "O", "O", "O", "O", "O", "O", "O", "O", "O", "O", "O", "O", "O", "O", "O", "O", "O", "O", "O", "O", "O", "O", "O", "O", "O", "O", "O", "O", "O", "O", "O", "O", "O", "O", "O", "O", "O", "O", "O", "Hf", "Hf", "Hf", "Ge", "Ge", "Ge", "Ge", "Ge", "Ge", "Ge", "Hf", "Hf", "Hf", "Pb", "Pb", "Pb", "Pb", "Pb", "Pb", "Pb", "Pb", "Pb", "Pb", "Pb", "Pb", "Pb"], "cell": [[5.733, 0.0, 0.0], [0.0, 5.733, 0.0], [-0.102814, 0.0, 47.642057]], "positions": [[1.332473, 1.571208, 47.553141], [1.182107, 1.69116, 7.6738], [1.179695, 1.691289, 15.758852], [4.048607, 1.17534, 8.521202], [4.039893, 1.169802, 16.610579], [1.469199, 4.314494, 47.594556], [1.684393, 4.55766, 7.6738], [1.682697, 4.557224, 15.779588], [4.550893, 4.04184, 8.521202], [4.543478, 4.04716, 16.629427], [0.416115, 0.140081, 2.024644], [0.56364, 0.175148, 10.121876], [0.544374, 0.186322, 18.200824], [2.436696, 2.915358, 1.977097], [2.30286, 3.041648, 10.121876], [2.32893, 3.009388, 18.216379], [1.142855, 1.722245, 4.404754], [1.182107, 1.69116, 12.569953], [1.038394, 1.813357, 20.559517], [3.978132, 1.113459, 3.669187], [4.048607, 1.17534, 11.72255], [4.02859, 1.175373, 19.838913], [1.720254, 4.591051, 4.373971], [1.684393, 4.55766, 12.569953], [1.695643, 4.575158, 20.476265], [4.611763, 3.970461, 3.670423], [4.550893, 4.04184, 11.72255], [4.555784, 4.018264, 19.914959], [5.176009, 5.552907, 6.07035], [5.16936, 5.557852, 14.170627], [3.411879, 2.690018, 6.061093], [3.43014, 2.691352, 14.170627], [3.23331, 3.028987, 22.353968], [-0.034638, -0.086784, 0.015349], [0.0, 0.0, 8.097501], [-0.009864, 0.006427, 16.188498], [2.8665, 2.8665, 8.097501], [2.868202, 2.858862, 16.193364], [-0.041168, 0.000912, 4.044999], [0.0, 0.0, 12.146252], [0.015851, 0.005988, 20.204405], [2.888356, 2.872537, 4.037149], [2.8665, 2.8665, 12.146252], [2.818413, 2.817739, 20.237056], [2.816714, 5.612278, 1.979141], [2.921745, 5.503453, 10.121876], [2.904511, 5.483518, 18.221945], [5.700126, 2.687005, 1.985478], [5.677755, 2.636953, 10.121876], [5.674717, 2.647607, 18.241433], [2.80551, 0.23013, 6.051518], [2.811255, 0.229547, 14.170627], [0.047176, 3.091827, 6.056806], [0.055245, 3.096047, 14.170627], [-0.000746, 3.049205, 22.236466], [1.452702, 1.616424, 23.958266], [1.451507, 1.486589, 31.886132], [1.420589, 1.51826, 39.722932], [4.310854, 1.596682, 24.326715], [4.202122, 1.486304, 32.168494], [4.204867, 1.527248, 39.975525], [4.151558, 1.44882, 0.397859], [1.484896, 4.289096, 24.009346], [1.45179, 4.246696, 31.886168], [1.438785, 4.277507, 39.706014], [4.277515, 4.296188, 24.47231], [4.202405, 4.246411, 32.16853], [4.163892, 4.279719, 39.954349], [4.258352, 4.167652, 0.433699], [0.172514, 5.754696, 26.286252], [0.122405, 5.732897, 34.074241], [0.108096, 5.806529, 41.902781], [2.660473, 2.922316, 26.057632], [2.649189, 2.866397, 33.884102], [2.647807, 2.958507, 41.719974], [1.352182, 1.389855, 28.298333], [1.319804, 1.380196, 36.072176], [1.298407, 1.459319, 43.891594], [4.348599, 1.401377, 27.995948], [4.302189, 1.379911, 35.789813], [4.32186, 1.426484, 43.635372], [1.356097, 4.359515, 28.267965], [1.320088, 4.353089, 36.072212], [1.362117, 4.430008, 43.896746], [4.309162, 4.385775, 27.952364], [4.302472, 4.352804, 35.789849], [4.282213, 4.39142, 43.625369], [5.43225, -0.170463, 22.262087], [5.5203, -0.001243, 29.981628], [5.499872, 0.000103, 37.787784], [5.545367, 0.104078, 45.616298], [3.003026, 2.914249, 30.165524], [2.973088, 2.866603, 37.977923], [2.987396, 2.937283, 45.859851], [0.035764, 0.111967, 24.242389], [-0.039544, 0.0, 32.027331], [-0.079117, -0.020485, 39.839651], [2.890137, 2.901206, 24.188717], [2.826956, 2.8665, 32.027331], [2.813699, 2.854423, 39.845678], [2.8358, 2.837664, 0.094905], [-0.00117, 0.014598, 28.133626], [-0.055362, 0.0, 35.931013], [-0.095685, -0.040611, 43.764832], [2.841631, 2.811884, 28.117177], [2.811138, 2.8665, 35.931013], [2.83851, 2.825847, 43.787966], [2.981289, -0.129127, 26.193249], [2.863334, 0.00027, 33.97477], [2.792762, -0.191654, 41.812451], [5.685369, 2.959618, 26.178486], [5.64126, 2.86677, 33.983574], [5.667288, 2.691477, 41.805384], [2.87086, 5.653635, 22.1775], [2.814563, 5.631018, 30.084735], [2.758943, 5.73273, 37.887255], [2.583204, 5.562522, 45.743479], [0.033505, 2.830814, 30.08298], [-0.018983, 2.86623, 37.878451], [-0.017206, 2.604767, 45.704863]]}}, "run_times": ["r²SCAN relaxation of a strained layer in the DFT code, 4 runs (20 atoms): 45 to 77 s each on 16 vCPUs (AMD EPYC, Intel Xeon).", "r²SCAN bands and permittivity of a strained layer in the DFT code, 2 runs (20 atoms): 61 to 98 s each on 16 vCPUs (AMD EPYC).", "r²SCAN, HSE06, dielectric-dependent hybrid and spin–orbit levels of a strained layer in the DFT code, 2 runs (20 atoms): 133 to 188 s each on 16 vCPUs (AMD EPYC).", "r²SCAN relaxation of the superlattice (120 atoms): 1,012 s on 16 vCPUs (AMD EPYC)."]}